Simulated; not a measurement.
{"material": "amorphous SiO₂/largely crystalline HfO₂ with an oxide layer of 50% Gd and 50% P", "family": "dipole layers between amorphous silica and largely crystalline hafnia", "design": {"dopant": "P", "codopant": "Gd", "share": 50}, "added_cations_1e14_per_cm2": {"Gd": 3.63, "P": 3.63}, "method": "Learned potentials made this structure. NEP89 quenched the two films, and PET-MAD relaxed them, and then, with every mass set to 25 u, melted the middle of the stack at 5000 K, held it at 3200 K for 4.5 ps, cooled it to 1400 K in 9 ps and then to 100 K, and relaxed it. r²SCAN in VASP at 420 eV (PAW, Γ point, dipole correction) then relaxed it for up to 12 steps, towards 0.12 eV/Å. Atoms tagged 0 stayed where the potentials put them, and those tagged 2 moved as one body. A threshold shift is the vacuum step of a blank, which is the same stack with a layer of HfO₂, less this stack's. The learned potential is poor for open 4f shells, so it melted Y in place of Gd, and only the DFT relaxation tells the two apart. There Gd is trivalent, with its 4f electrons held in the core, so their levels are left out of the gap. In trials with P alone, no chain of bonds joined the silica to the hafnia in 3 of 16 cells. The shift of such a cell is that of two separate faces with the oxide between them, and not of a bonded gate stack. Our DFT code has no PAW file of Eu, Gd or Yb with 4f in the core, so VASP calculated these cells. The undoped ones are our DFT code's.", "check_against_measurements": "This method missed its check: for six elements, differences between mean shifts were 0.32 V off, where 0.25 was allowed and predicting no change gives 0.44. That supports a large change's direction, and not its size. The other quantities are unchecked. Measured with Gd alone, in other stacks: about −0.35 V from a cap of unknown dose, though +0.11 V without the gate's silicon overlayer (Caraveo-Frescas et al., Applied Physics Letters, 2012). No measured shift was compared for P.", "limits": "There is no silicon channel, gate metal or fixed charge, and the layer was put at the interface by hand. The potentials have no explicit long-range electrostatics. PET-MAD's energies favour large dipoles more than r²SCAN's do, so it probably exaggerates differences between layers. The slab's free faces can set its gap. The melt's height is fixed by an assumed volume for each oxide, which the added thickness mostly repeats.", "note": "This is one small glass. Its step scatters from glass to glass by 0.6 to 1.2 V, depending on the layer, so only the mean of many is a prediction. A state's shares are of its weight inside VASP's PAW spheres, and another division would give other shares.", "zero_of_the_shifts": "The blank only adds HfO₂ to HfO₂, which should shift nothing, yet its vacuum step lies 0.26 ± 0.05 V from that of the stack with no layer, for an unknown cause. So the zero of these shifts is unsure by about that much, and those from the blank were mostly more negative than the measured ones.", "threshold_shift_of_all_cells_V": {"mean": -0.364, "standard_error": 0.089, "cells": 127, "mean_from_the_stack_with_no_layer": -0.092}, "r2SCAN": {"vacuum_step_hafnia_less_silica_eV": -1.154, "slab_gap_eV": 4.252, "highest_filled_state_shares": {"O": 0.94, "Si": 0.01, "Hf": 0.01, "P": 0.0, "Gd": 0.04}, "lowest_empty_state_shares": {"O": 0.12, "Si": 0.0, "Hf": 0.88, "P": 0.0, "Gd": 0.0}, "threshold_shift_V": 0.147, "largest_force_left_eV_per_angstrom": 0.091, "dopants": {"Gd": {"effective_coordination_number": 5.01, "oxygen_bond_angstrom": 2.259, "share_of_its_oxygens_on_Si": 0.39, "share_of_its_oxygens_on_Hf": 0.33}, "P": {"effective_coordination_number": 3.93, "oxygen_bond_angstrom": 1.535, "share_of_its_oxygens_on_Si": 0.19, "share_of_its_oxygens_on_Hf": 0.5}}, "Si_O_Si_bridges": 43, "oxygens_on_one_Si": 10, "O_O_bonds": 0}, "structure_from_the_learned_potentials": {"cell_angstrom": [10.5, 10.5, 30.0], "elements": "O Si O Si O O O O O O Si O Si O O O O Si O Si O O O Si O O Si O O O O Si Si Si O O Si O Si O O O O O O O Si Si Si O Si O Si Si O Si O O O O Si O Si Si O O O O O O Si O O Hf O O Hf Hf Hf Hf O Hf O O Hf O Hf Hf Hf Hf O Hf O O O Hf O O Hf Hf O O O O O O O O O O O Hf Hf O O O O O Hf O Hf Hf O Hf Hf O O O Hf O O O O O O O Hf O O O O O O O O O O O O P Gd O O Gd O O O P P O Gd O O Gd O O P O", "tags": "011100111010010010100100011001100000111000110001110100000111101111111011211212222112122221111221122112222122121211212221211211122221121111121211111111111111111111111111", "positions_angstrom": [[3.092, 1.121, 7.683], [0.454, 8.225, 11.933], [5.323, 5.928, 9.959], [5.77, 9.112, 10.895], [2.183, 6.984, 5.892], [3.866, 6.94, 7.932], [1.8, 2.467, 9.327], [10.493, 7.347, 10.614], [3.057, 0.808, 11.827], [9.058, 6.115, 8.601], [2.814, 9.918, 10.992], [5.565, 9.463, 7.525], [1.804, 0.98, 8.648], [0.36, 4.74, 9.899], [3.583, 2.873, 5.869], [0.832, 9.074, 6.53], [9.874, 2.291, 10.086], [8.568, 6.41, 7.091], [1.916, 10.28, 9.69], [7.041, 9.083, 8.086], [3.903, 4.361, 8.166], [8.787, 6.974, 16.264], [1.005, 6.893, 8.203], [4.42, 4.039, 6.652], [9.868, 6.897, 6.201], [6.026, 7.776, 11.754], [7.113, 1.124, 11.761], [9.535, 0.22, 5.522], [8.294, 2.97, 8.151], [2.551, 2.44, 13.953], [4.212, 9.267, 10.486], [8.001, 0.454, 6.055], [0.483, 0.132, 6.257], [3.167, 1.306, 6.078], [6.786, 10.088, 5.317], [8.024, 4.979, 6.468], [2.981, 5.08, 11.822], [6.642, 5.283, 12.328], [7.596, 3.991, 12.251], [7.524, 7.674, 7.332], [7.779, 2.079, 5.876], [0.487, 0.898, 7.704], [6.856, 9.027, 9.681], [7.933, 3.926, 10.653], [7.997, 10.326, 7.584], [5.934, 3.531, 6.858], [3.774, 6.914, 6.288], [8.377, 2.691, 9.717], [2.69, 2.309, 12.341], [1.988, 8.771, 11.768], [7.532, 3.424, 6.8], [4.178, 6.028, 12.369], [3.947, 5.738, 9.039], [5.308, 9.598, 5.928], [4.627, 8.132, 5.576], [0.841, 7.464, 6.679], [4.285, 0.281, 5.51], [7.505, 1.413, 10.236], [6.027, 10.462, 11.77], [10.108, 9.707, 12.078], [0.698, 3.185, 10.245], [4.343, 5.45, 5.824], [0.013, 6.271, 9.373], [5.564, 6.232, 11.569], [8.828, 3.925, 13.258], [1.708, 5.079, 12.779], [3.601, 3.517, 11.735], [2.815, 5.605, 10.229], [8.217, 0.619, 12.875], [1.712, 0.873, 5.445], [5.151, 9.293, 15.948], [6.692, 2.53, 12.537], [3.763, 3.146, 22.676], [6.258, 8.561, 19.052], [1.579, 3.463, 19.092], [8.964, 8.393, 24.631], [1.097, 8.109, 19.509], [10.26, 3.142, 24.259], [2.349, 8.394, 23.158], [5.012, 3.142, 24.261], [6.484, 10.142, 22.869], [5.527, 3.906, 17.568], [3.886, 10.399, 16.416], [9.013, 6.641, 22.673], [9.242, 10.231, 20.576], [8.963, 1.395, 24.631], [10.26, 6.641, 24.259], [10.262, 10.141, 24.26], [7.597, 1.392, 23.155], [0.844, 4.981, 17.854], [2.448, 8.246, 20.961], [3.604, 3.217, 20.176], [3.994, 2.73, 18.247], [9.012, 10.141, 22.674], [3.714, 8.395, 24.634], [3.456, 6.836, 17.152], [8.152, 0.123, 18.77], [3.714, 4.899, 24.635], [2.348, 4.895, 23.159], [3.831, 6.777, 20.497], [8.046, 1.352, 16.542], [0.905, 4.892, 24.681], [3.714, 1.395, 24.633], [8.964, 4.894, 24.632], [1.235, 6.644, 22.87], [1.548, 9.495, 15.856], [9.014, 3.142, 22.673], [6.157, 8.391, 24.679], [2.706, 1.26, 20.539], [6.486, 3.142, 22.87], [4.905, 7.036, 18.697], [5.012, 10.141, 24.26], [0.938, 1.485, 19.274], [5.364, 10.319, 19.053], [6.156, 1.392, 24.682], [10.458, 1.235, 20.913], [1.235, 3.142, 22.872], [1.235, 10.144, 22.871], [7.598, 4.892, 23.156], [7.758, 1.326, 21.082], [2.347, 1.394, 23.159], [8.864, 6.712, 20.537], [7.688, 8.426, 20.741], [7.597, 8.393, 23.156], [4.42, 0.056, 20.681], [2.991, 4.945, 21.047], [10.477, 6.358, 19.393], [3.763, 10.144, 22.675], [5.011, 6.642, 24.259], [6.484, 6.642, 22.868], [3.764, 6.645, 22.675], [3.956, 4.952, 16.821], [7.236, 2.553, 18.569], [0.906, 8.393, 24.683], [0.321, 9.95, 19.082], [5.181, 1.922, 20.843], [6.893, 3.058, 20.57], [5.01, 8.498, 20.775], [1.157, 3.835, 16.164], [0.906, 1.392, 24.683], [7.811, 4.908, 20.992], [6.156, 4.891, 24.681], [4.247, 7.959, 15.72], [1.97, 0.906, 17.441], [7.908, 6.876, 18.63], [0.238, 7.457, 13.297], [5.393, 2.75, 15.929], [6.223, 8.901, 17.074], [6.962, 5.288, 16.97], [2.456, 10.022, 16.932], [0.467, 3.616, 13.877], [1.419, 6.593, 16.682], [10.471, 1.28, 13.64], [6.766, 1.497, 14.842], [9.682, 2.041, 18.312], [9.383, 9.676, 14.515], [5.807, 10.168, 14.787], [8.249, 6.036, 17.321], [8.292, 1.469, 18.025], [2.618, 8.951, 18.046], [0.046, 7.948, 15.31], [9.318, 4.95, 17.613], [5.398, 4.257, 19.712], [3.042, 2.648, 16.172], [10.159, 8.347, 20.907], [2.447, 6.468, 18.981], [9.656, 0.061, 13.326], [1.171, 2.768, 11.768]]}, "structure_after_r2SCAN": {"cell_angstrom": [10.5, 10.5, 30.0], "elements": "O Si O Si O O O O O O Si O Si O O O O Si O Si O O O Si O O Si O O O O Si Si Si O O Si O Si O O O O O O O Si Si Si O Si O Si Si O Si O O O O Si O Si Si O O O O O O Si O O Hf O O Hf Hf Hf Hf O Hf O O Hf O Hf Hf Hf Hf O Hf O O O Hf O O Hf Hf O O O O O O O O O O O Hf Hf O O O O O Hf O Hf Hf O Hf Hf O O O Hf O O O O O O O Hf O O O O O O O O O O O O P Gd O O Gd O O O P P O Gd O O Gd O O P O", "tags": "011100111010010010100100011001100000111000110001110100000111101111111011211212222112122221111221122112222122121211212221211211122221121111121211111111111111111111111111", "positions_angstrom": [[3.092, 1.121, 7.683], [0.428, 8.223, 11.876], [5.314, 5.93, 9.96], [5.742, 9.082, 10.872], [2.183, 6.984, 5.892], [3.866, 6.94, 7.932], [1.796, 2.475, 9.291], [10.488, 7.339, 10.571], [3.06, 0.793, 11.766], [9.058, 6.115, 8.601], [2.804, 9.887, 10.964], [5.565, 9.463, 7.525], [1.804, 0.98, 8.648], [0.348, 4.72, 9.857], [3.583, 2.873, 5.869], [0.832, 9.074, 6.53], [9.862, 2.255, 10.067], [8.568, 6.41, 7.091], [1.907, 10.263, 9.665], [7.041, 9.083, 8.086], [3.903, 4.361, 8.166], [8.601, 6.974, 16.034], [1.005, 6.893, 8.203], [4.42, 4.039, 6.652], [9.868, 6.897, 6.201], [6.0, 7.772, 11.766], [7.048, 1.128, 11.632], [9.535, 0.22, 5.522], [8.294, 2.97, 8.151], [2.522, 2.409, 13.872], [4.187, 9.212, 10.45], [8.001, 0.454, 6.055], [0.483, 0.132, 6.257], [3.167, 1.306, 6.078], [6.786, 10.088, 5.317], [8.024, 4.979, 6.468], [2.963, 5.068, 11.791], [6.621, 5.275, 12.296], [7.531, 3.962, 12.204], [7.524, 7.674, 7.332], [7.779, 2.079, 5.876], [0.487, 0.898, 7.704], [6.846, 8.989, 9.676], [7.943, 3.91, 10.629], [7.997, 10.326, 7.584], [5.934, 3.531, 6.858], [3.774, 6.914, 6.288], [8.371, 2.672, 9.696], [2.674, 2.293, 12.272], [1.966, 8.763, 11.758], [7.532, 3.424, 6.8], [4.156, 6.003, 12.368], [3.947, 5.738, 9.039], [5.308, 9.598, 5.928], [4.627, 8.132, 5.576], [0.841, 7.464, 6.679], [4.285, 0.281, 5.51], [7.437, 1.412, 10.113], [5.986, 10.458, 11.696], [10.081, 9.695, 11.976], [0.679, 3.169, 10.204], [4.343, 5.45, 5.824], [0.012, 6.257, 9.355], [5.539, 6.231, 11.572], [8.723, 3.845, 13.245], [1.674, 5.061, 12.718], [3.589, 3.507, 11.676], [2.802, 5.614, 10.208], [8.228, 0.687, 12.668], [1.712, 0.873, 5.445], [5.046, 9.265, 15.716], [6.59, 2.523, 12.406], [3.679, 3.214, 22.392], [6.136, 8.562, 18.811], [1.55, 3.488, 18.874], [8.88, 8.46, 24.347], [0.988, 8.147, 19.258], [10.177, 3.209, 23.975], [2.265, 8.462, 22.874], [4.929, 3.21, 23.977], [6.4, 10.21, 22.585], [5.429, 3.932, 17.394], [3.805, 10.387, 16.206], [8.929, 6.708, 22.389], [9.148, 10.291, 20.3], [8.88, 1.462, 24.347], [10.176, 6.709, 23.975], [10.178, 10.208, 23.976], [7.514, 1.459, 22.871], [0.732, 5.002, 17.69], [2.34, 8.302, 20.693], [3.536, 3.255, 19.989], [3.976, 2.701, 18.106], [8.929, 10.208, 22.39], [3.631, 8.462, 24.35], [3.329, 6.828, 16.929], [8.12, 0.242, 18.497], [3.63, 4.966, 24.351], [2.264, 4.962, 22.875], [3.714, 6.828, 20.242], [8.05, 1.498, 16.304], [0.821, 4.96, 24.397], [3.63, 1.463, 24.35], [8.88, 4.961, 24.348], [1.152, 6.711, 22.586], [1.454, 9.546, 15.643], [8.93, 3.21, 22.389], [6.073, 8.459, 24.395], [2.629, 1.304, 20.331], [6.402, 3.209, 22.586], [4.774, 7.056, 18.445], [4.928, 10.209, 23.976], [0.884, 1.522, 19.055], [5.311, 10.348, 18.805], [6.072, 1.459, 24.398], [10.37, 1.273, 20.654], [1.151, 3.21, 22.588], [1.151, 10.212, 22.587], [7.515, 4.959, 22.872], [7.682, 1.386, 20.812], [2.264, 1.461, 22.875], [8.757, 6.775, 20.284], [7.58, 8.487, 20.482], [7.514, 8.46, 22.872], [4.363, 0.103, 20.426], [2.899, 5.005, 20.794], [10.366, 6.398, 19.164], [3.679, 10.211, 22.391], [4.928, 6.709, 23.975], [6.4, 6.709, 22.584], [3.68, 6.712, 22.391], [3.829, 4.938, 16.664], [7.209, 2.656, 18.339], [0.822, 8.46, 24.399], [0.24, 10.004, 18.835], [5.122, 1.95, 20.614], [6.818, 3.114, 20.328], [4.906, 8.534, 20.515], [1.048, 3.857, 16.033], [0.822, 1.459, 24.399], [7.723, 4.975, 20.734], [6.072, 4.958, 24.397], [4.117, 7.944, 15.503], [1.918, 0.899, 17.269], [7.787, 6.902, 18.405], [0.162, 7.428, 13.215], [5.312, 2.768, 15.788], [6.123, 8.876, 16.842], [6.841, 5.284, 16.788], [2.379, 10.029, 16.715], [0.385, 3.607, 13.822], [1.292, 6.597, 16.505], [10.469, 1.247, 13.522], [6.657, 1.503, 14.676], [9.669, 2.156, 18.082], [9.228, 9.717, 14.357], [5.705, 10.137, 14.556], [8.118, 6.044, 17.11], [8.278, 1.596, 17.787], [2.523, 8.941, 17.81], [-0.11, 7.994, 15.203], [9.21, 4.993, 17.4], [5.31, 4.304, 19.518], [2.965, 2.658, 16.058], [10.04, 8.405, 20.622], [2.324, 6.501, 18.758], [9.604, 0.081, 13.187], [1.162, 2.753, 11.712]]}, "run_times": ["melt and quench of 2 cells with the learned potential PET-MAD, 64 runs (168 atoms): 2,026 to 5,715 s each on 4 vCPUs (AMD EPYC, Intel Xeon).", "r²SCAN relaxation in VASP, 127 runs (168 atoms): 1,042 to 12,945 s each on 16 vCPUs (AMD EPYC, Intel Xeon).", "HSE06 single point in VASP, 4 runs (168 atoms): 2,112 to 3,821 s each on 16 vCPUs (AMD EPYC)."]}